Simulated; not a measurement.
{"formula": "HfZrC", "space_group": "P3m1", "property": "optical response and colour of a metal", "method": {"name": "r²SCAN", "program": "dft", "known_error": "In our tests on 21 metals, its reflectance near 633 nm missed the measured one by 4 percentage points in the median, but by 19 to 28 in copper, TiN and AuAl₂, and in an earlier test by 38 in VN."}, "notes": ["The spectrum is that of independent particles, without local fields or spin–orbit coupling. The free electrons' damping isn't calculated, but taken as 0.1 eV. The transitions between bands are smeared by 0.1 eV, and their lifetimes, which would smooth peaks and dips, are left out.", "A reflectance is a flat surface's at normal incidence, and the colour is that of its mirror reflection in daylight. They and ε are means over polarisations. The film is free-standing and has that mean ε, and the sunlight is AM1.5G. The sphere is far smaller than the wavelength, and a value for a range is a mean over photon energy. The dip is the lowest clear local minimum from 390 to 750 nm, and its place is only rough.", "The lowest plasmon is taken as the first energy at which ε₁ rises through zero with an ε₂ under 2, or under 5 if that zero is sharp. The strongest peak of energy loss can lie far higher."], "values": {"unscreened_plasma_energy_of_free_electrons_eV": 3.68, "least_unscreened_plasma_energy_over_polarisations_eV": 2.54, "polarisation_of_plasmon_and_onset": "across c", "lowest_plasmon_eV": 7.02, "interband_onset_eV": null, "reflectance_percent": {"450 nm": 36, "550 nm": 33, "633 nm": 46, "650 nm": 45}, "permittivity_at_633_nm": {"ε1": 1.4, "ε2": 14}, "dip_in_reflectance": {"wavelength_nm": 520, "reflectance_percent": 30}, "interband_ε2": {"0.5 eV": 29, "0.75 eV": 30, "1 eV": 30, "1.25 eV": 13, "1.5 eV": 10, "2 eV": 13, "3 eV": 14, "5 eV": 10}, "colour_CIELAB": {"L*": 66, "a*": 13, "b*": 0, "C*": 13}, "sunlight_absorbed_by_an_opaque_piece_percent": 53, "daylight_through_a_10_nm_film_percent": 45, "width_of_hyperbolic_range_eV": 0.0, "absorption_of_a_small_sphere_in_water_um2_per_um3": {"400 to 700 nm": 15, "700 to 1350 nm": 8.6}, "mean_interband_ε2_from_800_to_2500_nm": 23}, "structure": {"cell": {"a": 3.304, "c": 5.38}, "sites": [["Hf", "1a", 0, 0, 0], ["Zr", "1b", "1/3", "2/3", 0.4696], ["C", "1c", "2/3", "1/3", 0.2291]], "relaxed_in": "r²SCAN", "starting_structure": "a calculated one from the Alexandria database"}, "ground_state": {"method": "r²SCAN", "program": "dft", "energy_above_hull_meV_per_atom": 59, "magnetic_order": "none"}, "notes_on_the_results": {"notes": ["The free electrons' plasma energy is 3.68 eV (4.1 across c and 2.5 along c). The plasmon is given for light polarised across c, where the crystal conducts best. That polarisation's ε₁ first rises through zero at 1.46 eV, but with an ε₂ of 10 that is too damped to count as a plasmon. The lowest zero that is sharp, or has little loss, is the plasmon at 7.02 eV. By axis, the lowest plasmons are: 7.02 eV (a zero at 1.46 eV is too damped) across c and none under 8 eV (a zero at 0.35 eV is too damped) along c.", "Up to 8 eV, the mean ε₂ of the transitions between bands has local peaks of 33 at 0.6 eV, 14 at 1.8 eV, 13 at 3.1 eV and 9.1 at 6.0 eV. For light polarised across c, the ε₂ of the transitions between bands is already over 1 at 0.3 eV, the lowest energy that is looked at, so no onset is given. A clear window, in which it stays under 1 just above the plasmon, is looked for only where the plasmon lies under 5 eV.", "At 633 nm, depending on the polarisation, it reflects 45% across c and 48% along c, a contrast of 3 points.", "Between 0.5 and 5 eV, a small sphere of it in water absorbs with its most prominent peak at 2.19 eV, where its cross-section for each volume is 20 μm² per μm³ and ε is 1.8 + 8.1i for the polarisation that absorbs most. By 5 eV that cross-section has risen further, to 40. The sphere's plasmon needs ε₁ near −3.5 and a small ε₂.", "From 6.03 eV to 7.01 eV, ε₁ is negative for one polarisation and positive for another, and that is the widest of several such stretches. But to count as hyperbolic it has to be larger in size than ε₂ in both, and no such range is 0.05 eV wide. Within that stretch it comes nearest at 6.32 eV, where ε is −1.3 + 6.9i across c and 1.4 + 7.3i along c."]}, "run_times": {"this_property": ["r²SCAN single point with independent-particle optics (3 atoms, 1,352 k-points, 48 bands, k·p interpolation between the k-points): 38 s on 4 vCPUs (AMD EPYC)."]}}